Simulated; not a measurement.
{"material": "amorphous Al₇₆Hf₁₂Si₁₂ oxide", "nominal_atomic_percent": {"Al": 29.01, "Hf": 4.58, "O": 61.83, "Si": 4.58}, "how_its_cells_were_made": "The learned potential PET-MAD-S 1.6 cooled 6 melts of about 99 atoms (starting temperature 3100 to 3700 K) at 68 to 81 K/ps, with its pressure corrected to DFT's, to 45% of their starting temperature, and then to 300 K in a few ps. VASP, in r²SCAN+rVV10 without spin, then relaxed each glass's atoms and volume at 0 K. Springs kept the hot anions from pairing. So fast a quench leaves more disorder than a real glass has, and the composition may really crystallise or unmix.", "cell": "Number 4 of 6. One cell's values scatter about the glass's.", "atoms_in_the_cell": {"Al": 28, "Hf": 5, "O": 60, "Si": 4}, "structure": {"method": "A learned potential's quench, last relaxed in r²SCAN+rVV10 by our DFT code.", "cubic_cell_side_angstrom": 10.399, "positions_angstrom": {"Al": [[9.68, 0.99, 5.64], [4.59, 7.07, 9.74], [2.71, 3.86, 2.84], [5.57, 3.77, 4.24], [7.79, 3.46, 6.44], [6.42, 2.9, 9.12], [5.24, 4.5, 7.0], [2.73, 0.82, 0.55], [8.21, 5.19, 3.79], [7.35, 2.98, 1.89], [4.74, 4.44, 0.62], [10.04, 1.23, 0.57], [10.3, 5.62, 2.11], [0.51, 8.84, 1.65], [7.39, 5.86, 8.42], [3.57, 8.97, 1.66], [3.12, 5.37, 4.98], [7.33, 5.93, 0.8], [3.41, 2.27, 8.35], [4.97, 1.11, 3.06], [8.84, 8.46, 7.22], [8.38, 0.56, 2.64], [0.5, 9.97, 8.42], [8.46, 0.72, 8.08], [1.76, 8.15, 4.4], [6.34, 7.14, 5.59], [6.37, 9.97, 9.28], [1.68, 3.69, 0.36]], "Hf": [[10.37, 5.94, 6.07], [10.13, 6.65, 9.5], [4.65, 6.82, 2.95], [8.83, 8.24, 4.18], [2.4, 5.3, 8.34]], "O": [[4.42, 2.82, 3.34], [7.64, 9.37, 2.95], [3.75, 1.15, 9.6], [9.89, 0.9, 9.23], [6.95, 9.88, 0.49], [2.78, 2.12, 6.74], [3.02, 8.16, 3.13], [6.2, 6.04, 7.0], [4.87, 7.93, 4.97], [1.79, 6.53, 5.17], [1.04, 4.24, 6.73], [6.68, 1.42, 2.58], [4.8, 0.19, 4.5], [2.19, 9.76, 8.38], [4.83, 9.05, 9.38], [0.38, 8.59, 3.39], [9.75, 10.17, 1.49], [1.97, 9.56, 0.88], [3.88, 0.4, 1.85], [1.03, 4.23, 2.06], [9.81, 10.21, 6.99], [8.78, 6.65, 7.63], [2.55, 9.3, 5.42], [0.89, 6.5, 7.82], [3.83, 7.37, 0.89], [7.38, 4.02, 8.1], [4.97, 5.39, 4.61], [10.04, 7.95, 5.83], [7.61, 8.38, 5.85], [4.94, 3.23, 8.26], [6.1, 3.41, 5.88], [5.38, 8.64, 2.21], [0.12, 7.15, 1.13], [2.27, 3.39, 9.06], [7.11, 3.8, 3.46], [5.7, 5.53, 1.67], [1.06, 5.22, 10.03], [7.73, 7.48, 1.41], [6.95, 1.29, 8.94], [4.52, 9.58, 6.97], [6.32, 6.56, 9.68], [2.36, 3.74, 4.62], [3.59, 4.99, 6.7], [7.23, 6.66, 4.08], [3.43, 7.38, 8.34], [8.72, 4.63, 5.52], [4.07, 5.32, 9.64], [1.28, 1.89, 0.67], [8.83, 2.08, 1.55], [9.79, 6.15, 3.8], [9.09, 0.24, 4.24], [8.56, 4.98, 1.94], [6.3, 3.43, 0.41], [8.48, 1.87, 6.67], [0.57, 2.02, 5.3], [10.02, 8.56, 8.91], [7.66, 9.49, 8.17], [8.51, 5.56, 9.88], [3.11, 5.54, 3.1], [3.31, 3.58, 1.16]], "Si": [[6.88, 8.8, 1.65], [1.69, 2.95, 5.91], [3.61, 9.01, 8.2], [4.16, 9.42, 5.37]]}}, "density": {"method": "The volume that VASP's r²SCAN+rVV10 gave after the learned potential's quench.", "known_error": "It was 4% from the measured density (root mean square) in 45 oxide glasses and dense films.", "g_per_cm3": 4.02}, "thermal_conductivity": {"method": "Calculated by the harmonic theory of Allen and Feldman, in r²SCAN+rVV10 without spin, by our plane-wave PAW DFT code. That relaxed the cell's atoms again at its volume, to 0.003 eV/Å, and found its force constants by perturbation theory, at 500 eV and Γ. They were interpolated to 4×4×4 wavevectors, with the long-ranged forces of the Born charges. A mode's diffusivity sums its couplings to the others by the heat flux, and we gave that sum's delta function a Gaussian's standard deviation of 1.6 meV, which is four spacings of the lower half of the modes. The modes have Bose–Einstein statistics, and the structure is frozen at every temperature. Anharmonicity, the long free paths of sound waves, any electrons' heat and a film's interfaces are left out.", "known_error": "It usually reads low, and it failed its check on films. For about 55 bulk oxide glasses at room temperature, it gave a median 0.8 of the measured value, and 0.65 to 1.1 for eight in ten. About a quarter of those were measured as diffusivities, which we multiplied by our own heat capacities. For 19 oxide and nitride films the median was 0.8 too, but that range was 0.5 to 1.6, and it predicted the changes between one laboratory's films no better than assuming none. In–Zn and In–Ga–Zn oxides read 0.45 to 0.75, and no oxide of Hf or Zr could be checked. Other temperatures are nearly unchecked, and the cold values can be much lower still, as Si₃N₄'s was at 100 K.", "at_300_k_w_per_m_k": 1.16, "along_x_y_and_z_at_300_k_w_per_m_k": [1.16, 1.1, 1.24], "by_temperature_w_per_m_k": {"100 K": 0.453, "150 K": 0.708, "200 K": 0.907, "250 K": 1.06, "300 K": 1.16, "400 K": 1.31, "500 K": 1.39, "600 K": 1.44}}, "dielectric_response": {"method": "Perturbation theory in r²SCAN+rVV10 by our DFT code, on a shifted 2×2×2 mesh, with the ions' part from the harmonic modes at Γ. One soft mode can dominate that part in a cell.", "known_error": "These weren't themselves checked against measurements. In 356 oxide cells both constants were a median 2% above those of a method in VASP, whose static constant erred by about 25% against measured oxides. That one was 1.6 to 1.8 times too high for five of nine films with much La or Zr, and only 0.4 to 0.6 of the four highest measured constants, those of Nb₂O₅, SrTa₂O₆, LaLuO₃ and a bismuth borate.", "electronic_dielectric_constant": 2.9, "static_dielectric_constant": 8.37, "mean_born_charges_e": {"Al": 2.78, "Hf": 4.45, "O": -1.89, "Si": 3.26}}, "run_times": ["r²SCAN+rVV10 relaxation, perturbation theory with a field and Allen–Feldman sums in our DFT code (97 atoms): 356 s on 16 vCPUs (AMD EPYC)."]}